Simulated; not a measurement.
{"formula": "Ba2GdSbO6", "space_group": "R-3", "property": "relaxed structure and formation energy", "method": {"name": "r²SCAN", "program": "dft", "known_error": "On oxides and halides in our tests, it missed measured formation enthalpies by 0.07 eV per atom and volumes by 1% on average. Its competing phases and elements may have used any of our builds. Put on one zero, their energies agreed within 0.13 meV per atom in nine of ten, but about one magnetic run in fifty ended in another state."}, "notes": ["A learned potential took the relaxation's first steps, and DFT finished it. No distortion of lower symmetry was looked for, except any that an order of spins or orbitals brings, so the crystal may be unstable against one.", "The values with spin–orbit coupling rest on a further run, with no atom moved and the spins started along c. All the others leave it out.", "The hull is built from a list of measured and predicted phases of these elements, in the same method. Most of those were relaxed by a learned potential and then loosely by DFT, which in a few left the potential's cell as it was.", "The gap in r²SCAN is typically 20 to 30% too narrow, by our tests.", "r²SCAN can choose the wrong magnetic order, or give one to a crystal that really has none."], "caution": "Some of these results are doubtful; see the notes after them.", "values": {"formation_energy_eV_per_atom": -2.905, "energy_above_hull_meV_per_atom": 0, "cohesive_energy_eV_per_atom": 5.67, "band_gap_eV": 4.62, "gap_is_direct": false, "least_direct_gap_eV": 4.68, "density_g_per_cm3": 7.05, "volume_Å3_per_atom": 15.31, "magnetic_order": "ferromagnetic", "kind_of_order_is_decided_in_this_method": false, "net_moment_μB_per_formula_unit": 7.0, "formation_energy_with_spin_orbit_eV_per_atom": -2.901, "band_gap_with_spin_orbit_eV": 4.6, "dimensions_of_bonding": 3, "is_polar": false, "nearest_neighbours_Å": {"Sb–O": 1.99, "Gd–O": 2.26, "Ba–O": 2.87}, "neighbours": {"Ba": "12 O at 2.87 to 3.15 Å [BaO₁₂ cuboctahedron]", "Gd": "6 O at 2.26 Å [GdO₆ octahedron]", "Sb": "6 O at 1.99 Å [SbO₆ octahedron]", "O": "1 Sb at 1.99 Å, 1 Gd at 2.26 Å and 4 Ba at 2.87 to 3.15 Å"}, "shortest_distances_of_other_pairs_Å": {"Ba–Sb": 3.67, "Ba–Gd": 3.67}, "lowest_mixture_of_other_formulas": [{"formula": "Ba4Sb2O9", "space_group": "P6_3/m", "share_of_atoms": 0.375, "formation_energy_eV_per_atom": -2.485, "structure_is_by_analogy": true}, {"formula": "Ba4GdSbO8", "space_group": "Cmmm", "share_of_atoms": 0.35, "formation_energy_eV_per_atom": -2.872, "structure_is_by_analogy": true}, {"formula": "Gd3SbO7", "space_group": "Cmcm", "share_of_atoms": 0.275, "formation_energy_eV_per_atom": -3.157, "structure_is_from": "the Materials Project"}], "energy_above_that_mixture_meV_per_atom": -99}, "measured": ["Measured on Ba2GdSbO6 (Fm-3m): band gap 4.46 eV (UV-Vis reflectance).", "Measured on GdBa2SbO6 (Fm-3m): density 7.054 g/cm³."], "structure": {"cell": {"a": 6.009, "c": 14.685}, "sites": [["Ba", "6c", 0, 0, 0.2502], ["Gd", "3a", 0, 0, 0], ["Sb", "3b", 0, 0, 0.5], ["O", "18f", 0.0215, 0.4874, 0.2449]], "relaxed_in": "r²SCAN", "before_relaxation": {"source": "a calculated one from the Alexandria database", "space_group": "R-3", "cell": {"a": 6.07, "c": 14.82}, "sites": [["Ba", "6c", 0, 0, 0.2503], ["Gd", "3a", 0, 0, 0], ["Sb", "3b", 0, 0, 0.5], ["O", "18f", 0.0205, 0.4829, 0.2452]]}}, "notes_on_the_results": {"notes": ["Another state ties with parallel spins, which are shown by convention.", "The lowest orders that were compared lie within 1 meV per magnetic atom of each other, so in this method the crystal would order only below about 10 K, if at all, unless other pairs of spins couple more strongly.", "Through its 12 O, Ba shares faces with 6 Ba, 4 Gd and 4 Sb, and corners with 12 Ba. Through its 6 O, Gd shares faces with 8 Ba, and corners with 6 Sb. Through its 6 O, Sb shares faces with 8 Ba, and corners with 6 Gd.", "The formation energy is relative to bcc Ba, ferromagnetic hcp Gd, rhombohedral Sb and O₂ molecules.", "Another structure of this formula, one from the Materials Project in space group Fm-3m, lies 1 meV per atom above the crystal, which counts as a tie, and has nearly the same volume.", "The relaxed crystal is itself among the listed phases, one built by analogy with a form of Ba₂NdSbO₆.", "The magnetic order is undecided, since the lowest states are too close to rank with confidence.", "The gap depends on the order: in r²SCAN and on the same k-points, another state, with opposed spins and no net moment, has a gap that is 0.11 eV wider.", "The band gap is indirect, from the zone-boundary point k = (0.5, 0, 0.5) to Γ. Both edges of the gap belong to the majority spin. The least direct gap within one spin lies at Γ. Here k is in the reciprocal axes of the conventional cell."]}, "run_times": {"relaxation_and_ground_state": ["The learned potential PET-OMat, first guess at the structure, which DFT may not use (10 atoms): 10 s on 4 vCPUs (Intel Xeon).", "r²SCAN single point, 3 runs (spin-polarised): from 10 s (10 atoms, 4×4×4 k-mesh) to 17 s (20 atoms, 32 k-points, light settings) on 4 vCPUs (Intel Xeon), summing to 38 s.", "r²SCAN single point, 2 runs (20 atoms, 32 k-points, spin-polarised, light settings): 5 to 10 s each on 16 vCPUs (Intel Xeon).", "r²SCAN relaxation, 4 runs (spin-polarised): from 6 s (10 atoms, 4×4×4 k-mesh, 7 steps) to 41 s (20 atoms, 162 k-points, 2 steps) on 16 vCPUs, summing to 63 s.", "r²SCAN single point with band energies, 2 runs (10 atoms, 324 k-points, spin-polarised): 12 s (bands at 30 k-points) and 21 s (bands at 81 k-points) on 16 vCPUs (Intel Xeon).", "r²SCAN single point with band energies (10 atoms, 50 k-points, bands at 12 k-points, spin-polarised): 16 s on 4 vCPUs (Intel Xeon).", "r²SCAN+SOC single point with band energies (10 atoms, 50 k-points, bands at 12 k-points): 11 s on 16 vCPUs (Intel Xeon).", "Together these used 37 vCPU-minutes."]}}